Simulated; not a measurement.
{"kind": "a ferroelectric domain wall in a random alloy", "material": "Al₀.₇₉₆Sc₀.₂₀₄N", "phase": "wurtzite (P6₃mc), whose non-polar parent has flat hexagonal layers. That phase is assumed, and needn't be the stable one, nor switch in practice", "condition": "on its own relaxed lattice", "wall": "180° wall on (21-30), an IDB* with a kink every 2½ cells, whose step moves those kinks", "method": "Plane-wave PAW DFT at 0 K, with no applied field and no zero-point energy, in the DFT code, whose builds are named with the runs below. The main method is r²SCAN+rVV10, on whose forces the structures were relaxed. The periodic cell has 216 sites and two walls, and is 28 Å long. It holds one random arrangement (number 2), with the guests spread evenly over the planes, and its lattice is the single domain's, relaxed in the host's shape. The wall's energy is the mean of four walls, from two cells in which the domains have changed places, so that the alloy's local preference for either domain cancels. One wall was then put at four places, 1.0 Å apart, which climbing elastic bands join. The learned potential PET-MAD proposed starts and steps. It relaxed 6 shaken copies of each single domain, 11 of each place of the wall and several starting paths for each band, and DFT tried the lowest. A copy of a single domain in which a row had reversed wasn't counted, though in a rich alloy one can be lower. The values in r²SCAN, PBEsol, LDA and HSE06 are single points on the main method's structures, stretched as each one's lattice of the pure host is, which tend to agree better than separate relaxations would. In a rich alloy the pure host's stretch leaves the other methods under stress. The DFT code's energies are on a shifted 2×2×1 k-mesh, at a cutoff of 540 eV (510 in HSE06). Its search for lower electronic states was on for each of those points, which were closed shells, without spin. Each step reverses only two columns, so its barrier goes by the few cations in those, and no mean is given.", "numerical_checks": "One arrangement in a small cell is only a sample. Along one series of AlScN the wall's energy strayed from a smooth trend by up to about 20%. Barriers hold only for the cell that is named, since in AlN eight lone defects' effects on one changed by 100% of their mean size, on average, in a cell of twice the area.", "series": ["The 180° wall on (21-30), an IDB* with a kink every 2½ cells, whose step moves those kinks, in AlN alloyed with Sc, in arrangement 2, changing the share of its Al that is replaced", "The 180° wall on (21-30), an IDB* with a kink every 2½ cells, whose step moves those kinks, in AlN with about 21% of its Al replaced, in arrangement 2, changing the guests"], "lab_check": "No measured barrier or binding energy was found, nor any directly measured wall energy, so those are unchecked. The main method met five of six marks on walls' structure and gap, which were set beforehand. At GaN's (10-10) wall one domain's Ga layers lie 7.5 pm along c from the other's N layers, against a measured 8 ± 1 (7% less), and the wall expands by 4.7 pm, against 0 ± 4, which is the miss (1.7% of the planes' spacing; Labat et al., doi:10.1021/acsnano.5b03857). That plane is lower than (11-20), as is seen. The gap there is unchanged within 0.4%, where luminescence suggests a fall of 0.55% (arXiv:1607.04036). That met its mark only barely, so small changes of a gap shouldn't be trusted. In GaN with 31% Sc, the steps between facing columns are 2% larger for the metals, and 15% smaller for N, than those imaged in a film that its authors modelled at that share (arXiv:2312.08645).", "wall_energy_mJ_per_m2": {"r²SCAN+rVV10": 221, "r²SCAN": 209, "PBEsol": 210, "LDA": 222, "HSE06": 208}, "agreement": "The methods agree on the sign of the wall's energy, and span 6% of the largest value.", "frame": "The wall lies in the xy plane, with the domain A above it and B below, and a step moves it upwards, so that B grows. From the non-polar parent, A's cations are shifted against its anions towards +x, and B's towards −x, and at a 90° wall both towards +z as well. A row is a line of atoms along x.", "steps": [{"band": 1, "cations_in_the_rows_that_reverse": {"Al": 3, "Sc": 1}, "barrier_upwards_and_downwards_eV": {"r²SCAN+rVV10": [0.806, 0.816], "r²SCAN": [0.813, 0.83], "PBEsol": [0.733, 0.738], "LDA": [0.754, 0.761], "HSE06": [0.798, 0.811]}}, {"band": 2, "cations_in_the_rows_that_reverse": {"Sc": 1, "Al": 3}, "barrier_upwards_and_downwards_eV": {"r²SCAN+rVV10": [0.709, 0.93], "r²SCAN": [0.718, 0.933], "PBEsol": [0.652, 0.848], "LDA": [0.67, 0.875], "HSE06": [0.706, 0.92]}}, {"band": 3, "cations_in_the_rows_that_reverse": {"Al": 4}, "barrier_upwards_and_downwards_eV": {"r²SCAN+rVV10": [1.26, 0.969], "r²SCAN": [1.252, 0.974], "PBEsol": [1.138, 0.868], "LDA": [1.185, 0.902], "HSE06": [1.238, 0.953]}}], "in_r²SCAN+rVV10": {"lattice_Å": {"a": 3.191, "c": 5.032}, "shift_between_the_domains_as_a_share_of_the_pure_host's": 0.975, "wall's_area_in_the_cell_Å2": 85.0, "pure_host's_wall_energy_mJ_per_m2": 292, "bonds_and_charges": {"about": "An ion's neighbours are the counter-ions within 1.27 times the mean of its three shortest bonds.", "in_a_single_domain": {"Al": {"ions_by_number_of_neighbours": {"4": 86}, "shortest_mean_longest_bond_Å": [1.845, 1.904, 1.993], "least_and_most_Bader_charge": [2.49, 2.5]}, "N": {"least_and_most_Bader_charge": [-2.5, -1.96]}, "Sc": {"ions_by_number_of_neighbours": {"4": 22}, "shortest_mean_longest_bond_Å": [1.992, 2.058, 2.115], "least_and_most_Bader_charge": [1.86, 1.9]}}, "within_2.9_Å_of_the_walls": {"Al": {"ions_by_number_of_neighbours": {"4": 38}, "shortest_mean_longest_bond_Å": [1.817, 1.899, 2.016], "least_and_most_Bader_charge": [2.49, 2.51]}, "N": {"least_and_most_Bader_charge": [-2.51, -2.15]}, "Sc": {"ions_by_number_of_neighbours": {"4": 10}, "shortest_mean_longest_bond_Å": [1.998, 2.055, 2.129], "least_and_most_Bader_charge": [1.87, 1.9]}}}}, "gap_on_the_k-mesh,_which_misses_Γ,_in_a_single_domain_and_with_the_walls_eV": {"r²SCAN+rVV10": [4.3, 4.24], "HSE06": [5.22, 5.11]}, "structure_in_r²SCAN+rVV10": {"about": "The atoms within 2.9 Å of the plane where the domains were joined, in Å.", "cell": [[10.063, 0.0, 0.0], [0.0, 8.442, 0.0], [-0.017, 3.01, 28.27]], "atoms": ["Sc -0.346 2.451 -2.842", "N 2.635 2.432 -2.842", "Al 4.603 2.408 -2.758", "N 7.660 2.445 -2.781", "Al 2.077 4.247 -2.485", "N 0.196 4.406 -2.416", "Al 7.125 4.222 -2.438", "N 5.239 4.149 -2.408", "Al -0.460 7.797 -1.754", "N 2.664 7.920 -1.905", "Sc 4.724 7.870 -1.754", "N 7.660 7.827 -1.711", "Al 2.086 1.198 -1.472", "N 0.178 1.067 -1.480", "Al 7.177 1.228 -1.430", "N 5.280 1.326 -1.395", "Al -0.423 4.937 -0.720", "N 2.693 4.697 -0.788", "Al 4.609 4.746 -0.765", "N 7.717 4.844 -0.765", "Sc 2.180 6.628 -0.365", "N 0.065 6.686 -0.314", "Al 7.136 6.572 -0.351", "N 5.179 6.472 -0.287", "Sc 0.099 1.784 0.428", "N 2.213 1.749 0.365", "Al 5.351 1.807 0.382", "N 7.360 1.819 0.408", "Al 2.762 3.509 0.677", "N -0.308 3.771 0.755", "Al 7.839 3.656 0.705", "N 4.669 3.479 0.580", "Al 0.234 7.240 1.519", "N 2.131 7.311 1.581", "Al 5.289 7.252 1.429", "N 7.223 7.221 1.432", "Al 2.791 0.608 1.767", "N -0.404 0.492 1.949", "Al 7.792 0.528 1.778", "N 4.713 0.592 1.677", "Al 0.330 4.256 2.456", "N 2.258 4.230 2.419", "Sc 5.195 4.262 2.341", "N 7.269 4.331 2.344", "Al 2.719 6.071 2.838", "N -0.278 6.010 2.856", "Al 7.882 6.052 2.790", "N 4.578 6.157 2.722"]}, "run_times": ["r²SCAN+rVV10 relaxation of the unit cell, with starts or steps proposed by the learned potential PET-MAD, and its Berry phases (4 atoms): 26 s on 8 vCPUs (AMD EPYC).", "r²SCAN+rVV10 relaxations and elastic bands of a clean wall in the DFT code, with starts or steps proposed by the learned potential PET-MAD (108 atoms): 710 s on 8 vCPUs (AMD EPYC).", "r²SCAN+rVV10 single points, with a search for lower electronic states (108 atoms): 142 s on 8 vCPUs (AMD EPYC).", "r²SCAN+rVV10 relaxations of the alloy's two single domains, in the DFT code, with starts or steps proposed by the learned potential PET-MAD (216 atoms): 371 s on 16 vCPUs (AMD EPYC).", "r²SCAN+rVV10 relaxations of the alloy with the wall at one place, in the DFT code, with starts or steps proposed by the learned potential PET-MAD, 5 runs (216 atoms): 224 to 314 s each on 16 vCPUs (AMD EPYC, Intel Xeon).", "r²SCAN+rVV10 elastic bands of one step of the wall, in the DFT code, with starts or steps proposed by the learned potential PET-MAD, 3 runs (216 atoms): 973 to 1,726 s each on 16 vCPUs (AMD EPYC).", "r²SCAN+rVV10 single points, with a search for lower electronic states (216 atoms): 1,721 s on 16 vCPUs (AMD EPYC).", "r²SCAN relaxation of the unit cell, with starts or steps proposed by the learned potential PET-MAD, and its Berry phases (4 atoms): 22 s on 8 vCPUs (AMD EPYC).", "r²SCAN single points, with a search for lower electronic states (216 atoms): 2,741 s on 16 vCPUs (Intel Xeon).", "PBEsol relaxation of the unit cell, with starts or steps proposed by the learned potential PET-MAD, and its Berry phases (4 atoms): 20 s on 8 vCPUs (AMD EPYC).", "PBEsol single points, with a search for lower electronic states (216 atoms): 229 s on 16 vCPUs (AMD EPYC).", "LDA relaxation of the unit cell, with starts or steps proposed by the learned potential PET-MAD, and its Berry phases (4 atoms): 17 s on 8 vCPUs (AMD EPYC).", "LDA single points, with a search for lower electronic states (216 atoms): 332 s on 16 vCPUs (AMD EPYC).", "HSE06 relaxation of the unit cell, with starts or steps proposed by the learned potential PET-MAD (4 atoms): 19 s on 8 vCPUs (AMD EPYC).", "HSE06 single points, with a search for lower electronic states (216 atoms): 146 s on one H200."]}